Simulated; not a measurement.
{"formula": "Zn2GeSiN4", "space_group": "I-4", "property": "point defect", "of": {"defect": "Li on Zn's site", "site": ["Zn", "2c", 0, 0.5, 0.25]}, "method": {"name": "DD-RSH-CAM supercell at one k-point, with the atoms held where r²SCAN left them after a search in PBEsol, and corrected for its size", "program": "VASP 6.6.1, with our DFT code for the band gap and the permittivities, and pydefect 0.10.1 for the correction", "known_error": "Four deep acceptors' levels were 0.4 to 1.2 eV deeper than measured."}, "notes": ["Only the nearest neighbours are listed, so longer bonds may be left out.", "The remaining notes are on the crystal's structure and ground state.", "The gap in r²SCAN is typically 20 to 30% too narrow, by our tests."], "caution": "Some of these results are doubtful; see the notes after them.", "structure": {"cell": {"a": 4.496, "c": 8.515}, "sites": [["Zn", "2a", 0, 0, 0], ["Zn", "2c", 0, 0.5, 0.25], ["Ge", "2b", 0, 0, 0.5], ["Si", "2d", 0, 0.5, 0.75], ["N", "8g", 0.2059, 0.2607, 0.6299]], "relaxed_in": "r²SCAN", "starting_structure": "a calculated one from the Open Quantum Materials Database"}, "values": {"host_band_gap_eV": 4.59, "stable_charges": [0, -1], "further_charges_may_be_stable": true, "transition_levels": [{"charges": "0/-1", "above_valence_band_eV": 1.19, "below_conduction_band_eV": 3.4}]}, "ground_state": {"method": "r²SCAN", "program": "our DFT code", "energy_above_hull_meV_per_atom": 9, "magnetic_order": "none"}, "notes_on_the_results": {"notes": ["Charges from +1 to −1 were calculated, in a supercell of 80 atoms whose images lie 9.6 Å apart. There, at one mean-value k-point, away from Γ, VASP relaxed ten defect structures with PBEsol, and then, with r²SCAN, the best at each charge that the defect held. A relaxation stops, often at its first step in the second functional, once it is predicted to gain under 4 meV more in the first or 8 meV in the second, and that gain is counted. One that runs out of steps may have up to 50 meV left. The size correction (after Kumagai and Oba) uses a static permittivity of 9.5 to 9.8 by axis. Of two sites it is on the one that is lowest at a charge of −1, by 0.07 eV in PBEsol. Its other charges were started only there, and on another site its levels may differ.", "VASP then ran DD-RSH-CAM on two of the defect's structures and on the perfect cell, with the atoms held. Those are the states that were stable in r²SCAN or might become so, and the hybrid hasn't tested any other charge. The valence-band top is the perfect cell's highest level, moved by r²SCAN's step from its k-point to the true top, and the gap of 4.6 eV is DD-RSH-CAM's by our DFT code. DD-RSH-CAM's share of exact exchange falls from 100% at short range to 19% at long range, which is the inverse of the crystal's electronic permittivity, and is half way between at 0.3 Å.", "As the Fermi level rises through the gap, the defect's charge goes from 0 to −1. (0/−1) lies 1.19 eV above the valence-band top and 3.40 eV below the conduction-band bottom. No positive state was found to be stable in the gap (but no starting structure put a second hole into the first one's distortion).", "Counting from the valence-band top, the study from r²SCAN's energies, in HSE06's gap of 4.0 eV, has (0/−1) at 0.73 eV. That puts (0/−1) 3.27 eV below HSE06's conduction-band bottom. That study's energy at a charge of 0 isn't plain r²SCAN's, whose self-interaction tends to spread a carrier. The trapped hole's energy is taken from its orbital, as calculated in the same structure without that carrier.", "At a charge of −1, it has 4 N at 2.06 Å, where Zn had 4 N at 2.04 Å. At a charge of 0, with one unpaired electron and 67% of the atoms' spin on one N, it has 4 N at 1.98 to 2.37 Å, where Zn had 4 N at 2.04 Å.", "At a charge of 0, DD-RSH-CAM leaves a force of 0.7 eV/Å, net of any in the perfect cell, on an atom, so that state might gain up to some tenths of an eV by relaxing. With self-interaction taken out, the study in r²SCAN traps a hole 0.73 eV from the valence-band top, at a charge of 0. Methods can differ by half an eV or more on such a carrier, even on one structure.", "Another form of this crystal is 4 meV per atom lower, so this one may be unstable to a distortion that this supercell can't hold."]}, "run_times": {"this_property": ["Our DFT code, r²SCAN DFPT permittivity and Born charges with their ground state (8 atoms, 5×5×5 k-mesh, further k-points of its own for the field's response): 27 s on 4 vCPUs (AMD EPYC).", "Our DFT code, RPA@r²SCAN dielectric matrix at one q-point with its ground state (8 atoms, 9 k-points, 772 empty bands, 150 eV screening cutoff): 15 s on 4 vCPUs (AMD EPYC).", "Our DFT code, DD-RSH-CAM single point (8 atoms, 75 k-points): 12 s on 16 vCPUs (AMD EPYC).", "Our DFT code, DD-RSH-CAM's screened stand-in single point with band energies (8 atoms, 75 k-points, bands at 3 k-points): 29 s on 16 vCPUs (AMD EPYC).", "Our DFT code, r²SCAN single point (8 atoms, 5×5×5 k-mesh): 5 s on 4 vCPUs (AMD EPYC).", "Our DFT code, HSE06 single point with band energies (8 atoms, 75 k-points, bands at 3 k-points): 25 s on 16 vCPUs (AMD EPYC).", "Our DFT code, r²SCAN single point with band energies (8 atoms, 245 k-points, bands at 4 k-points): 7 s on 4 vCPUs (AMD EPYC).", "Our DFT code, r²SCAN DFPT Γ-point phonons, permittivity and Born charges with their ground state (8 atoms, 5×5×5 k-mesh, further k-points of its own for the field's response): 21 s on 16 vCPUs (Intel Xeon).", "pydefect, finite-size charge corrections, 13 runs: 2 to 4 s each on 4 vCPUs (AMD EPYC), summing to 34 s.", "Its runs, timed or not, include those on the perfect crystal, and the semilocal search for the defect's structures."]}}